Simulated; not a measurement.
{"formula": "Co2TeO6", "space_group": "P4_2/mnm", "property": "band gap", "method": {"name": "HSE06, without phonons or spin–orbit coupling, but for the values that name the coupling", "program": "dft", "known_error": "In our tests on eight compounds of Cr, Fe, Co or Ni without moments, HSE06's gap was always wider than the measured one, by 0.5 to 2.3 eV, about as much as it lay above plain r²SCAN's."}, "notes": ["If this gap lies between the filled and the empty d levels of Co, HSE06 may overstate it, since in pyrite it sets such levels over 1 eV farther apart than GW does (Zhang and Jiang, 2021, Front. Chem. 9, 747972).", "HSE06's band edges were sought on its k-mesh, at points where the ground state's bands lie at or near their edges, and where its own levels pointed to a narrower gap. So a place that symmetry doesn't fix is usually taken from those bands, and is only rough.", "Coordinates of k are in the reciprocal axes of the conventional cell."], "structure": {"cell": {"a": 4.426, "c": 8.807}, "sites": [["Co", "4e", 0, 0, 0.3339], ["Te", "2a", 0, 0, 0], ["O", "4f", 0.3089, 0.3089, 0], ["O", "8j", 0.3042, 0.3042, 0.3318]], "relaxed_in": "r²SCAN+U (U = 2.3 eV on Co)", "starting_structure": "a guess, made by putting other elements into another crystal's structure, and relaxing or resizing it with learned potentials"}, "values": {"band_gap_eV": 2.93, "gap_type": "indirect, but nearly direct", "valence_top_at": "A", "conduction_bottom_at": "near k = (0.3, 0.3, 0)", "least_direct_gap_eV": 2.95, "least_direct_gap_at": "M", "band_gap_with_spin_orbit_eV": 2.93}, "ground_state": {"method": "r²SCAN+U", "program": "dft", "energy_above_hull_meV_per_atom": 1, "band_gap_eV": 1.57, "band_gap_with_spin_orbit_eV": 1.57, "magnetic_order": "none"}, "notes_on_the_results": {"notes": ["Spin–orbit coupling doesn't change the gap in r²SCAN on this structure, and so is taken not to change HSE06's."]}, "run_times": {"this_property": ["HSE06 single point with band energies (18 atoms, 75 k-points, bands at 8 k-points): 21 s on 16 vCPUs (AMD EPYC).", "r²SCAN single point, 2 runs (18 atoms): 8 s (75 k-points) and 16 s (216 k-points) on 4 vCPUs (AMD EPYC).", "r²SCAN single point with band energies (18 atoms, 128 k-points, bands at 93 k-points): 10 s on 16 vCPUs (AMD EPYC).", "r²SCAN single point with band energies, 2 runs (18 atoms, 128 k-points): 15 s (bands at 18 k-points) and 18 s (bands at 44 k-points) on 4 vCPUs (AMD EPYC).", "r²SCAN+SOC single point with band energies (18 atoms, 100 k-points, with a search for the band edges over many further k-points): 14 s on 16 vCPUs (AMD EPYC).", "Together these used 16 vCPU-minutes.", "Of these, the runs added for a hybrid functional (methods run: HSE06) used 5.6 vCPU-minutes.", "Of these, the runs added for a study of the band edges with spin–orbit coupling (methods run: r²SCAN, r²SCAN+SOC) used 10 vCPU-minutes.", "A calculation may also rest on runs that weren't added for it."]}}